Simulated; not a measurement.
{"formula": "Ba3AlSb3", "space_group": "Cmce", "property": "effective masses", "method": {"name": "r²SCAN+rVV10 without spin–orbit coupling or phonons, as the bare bands' conductivity masses, averaged over each edge's carriers at 300 K", "program": "The DFT code and BoltzTraP2 26.3.1", "known_error": "In our tests against HSE06 with spin–orbit coupling, r²SCAN's mean masses were 8% off for the electrons of 12 semiconductors and 13% off for the holes of nine, which were mostly too light."}, "notes": ["A carrier's mass is the harmonic mean over directions.", "The distance to the next band is the least at one k-point, among the states within 0.1 eV of the edge.", "Spin–orbit coupling on its heavy atoms can change the masses markedly.", "The remaining notes are on the crystal's structure and ground state.", "Without spin–orbit coupling, a narrow gap in r²SCAN+rVV10 of a compound of Sb, Te, Hg or Tl can be too wide as well as too narrow.", "With spin–orbit coupling a gap in r²SCAN+rVV10 is usually too narrow, so it needn't be nearer the real one than the gap without."], "caution": "The crystal's structure or ground state is in some doubt; see the notes after the results.", "values": {"electron_mass_mₑ": 0.61, "electron_masses_by_direction_mₑ": {"along c": 0.46, "along a": 0.71, "along b": 0.75}, "electron_density_of_states_mass_mₑ": 0.59, "effective_density_of_conduction_states_at_300_K_per_cm3": 1.1e+19, "conduction_bottom_at": "Γ", "distance_to_the_next_conduction_band_eV": 0.28, "hole_mass_mₑ": 0.77, "hole_masses_by_direction_mₑ": {"along c": 0.41, "along b": 1.0, "along a": 2.2}, "hole_density_of_states_mass_mₑ": 0.95, "effective_density_of_valence_states_at_300_K_per_cm3": 2.3e+19, "valence_top_at": "Γ", "distance_to_the_next_valence_band_eV": 0.0}, "structure": {"cell": {"a": 21.16, "b": 7.212, "c": 14.128}, "sites": [["Ba", "8f", 0, 0.1845, 0.1483], ["Ba", "16g", 0.1744, 0.1941, 0.8707], ["Al", "8d", 0.415, 0, 0], ["Sb", "8f", 0, 0.2049, 0.3989], ["Sb", "16g", 0.1589, 0.1996, 0.6197]], "relaxed_in": "r²SCAN+rVV10", "starting_structure": "a calculated one from the Materials Project"}, "ground_state": {"method": "r²SCAN+rVV10", "program": "dft", "energy_above_hull_meV_per_atom": 0, "magnetic_order": "none"}, "notes_on_the_results": {"notes": ["The remaining notes are on the crystal's structure and ground state.", "Learned potentials relaxed some other structures of this formula and put them higher, and DFT didn't calculate them, so one may still be lower.", "The ground state's band edges weren't searched for again with spin–orbit coupling, so its gap with that may be too wide."]}, "run_times": {"this_property": ["r²SCAN+rVV10 single point with band energies, 6 runs (28 atoms, 24 k-points): from 25 s (bands at 17 k-points) to 2.3 min (bands at 320 k-points) on 16 vCPUs (AMD EPYC), summing to 9.1 min.", "BoltzTraP2, band interpolation and Boltzmann transport (28 atoms, 11 bands, 415 irreducible k-points): 8 s on 4 vCPUs (Intel Xeon).", "Together these used 2.4 vCPU-hours."]}}